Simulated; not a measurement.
{"material": "Ba on CdZnTe₂(110)", "family": "semiconductors under one contact", "design": {"semiconductor": "CdZnTe2", "face": "(110)", "contact": "Ba"}, "name": "Ba on CdZnTe₂(110)", "semiconductor": "CdZnTe2", "semiconductor_face": "(110)", "contact": "Ba", "contact_structure": "bcc", "contact_space_group": "Im-3m", "spin": "none, so any magnetic order is left out", "terminating_element": null, "segregated_element": null, "method": "Periodic cells of alternating semiconductor and contact, each with two interfaces and its own orientation of the contact, which takes the strain. The learned potential PET-MAD chose each cell's endings and arrangement. Our DFT code then relaxed all but the semiconductor's middle in r²SCAN (PAW, 480 eV). A barrier joins r²SCAN's Fermi level to the bulk's HSE06 band edges through the electrostatic potential in that middle, with spin–orbit coupling in the valence edge. It and the interface energy are means of the cell's two interfaces. The interface energy is against the bulk semiconductor and the strained contact, whose strain energy is the learned potential's, at the chemical potentials given, which are in the middle of any range that is left free, and against the pure element for any added atoms. That with no reservoir has each cell at the potentials that favour it least, of those that the two crystals allow with the difference between the two mixed elements held as given. A relaxation has settled once its forces are under 0.12 eV/Å and the next step promises under 0.03 eV, or once they are under 0.35 eV/Å and two steps have gained under 0.03 eV.", "check_against_measurements": {"summary": "The calculated electron barriers were compared with 84 published values, for cleanly laid metals and a few silicides on 16 semiconductors, and their difference between two semiconductors under one contact was 0.42 eV off (root mean square), or 0.38 eV without two partly finished cases. Diamond, SiC, GaN and ZnO were then set aside, as their barriers had been 0.6 to 1.2 eV off in separate checks of changing the contact, and on the other eleven it was 0.30 eV off, against 0.58 eV for predicting none, with barriers that were 0.16 eV too low on average, and nearly 0.4 eV on ZnS, ZnTe and CdTe. The difference between two contacts on one III–V crystal was worse than predicting none, and so was that between two nitrides or other such compounds on Si or Ge. On Ge, counting a later comparison, six of the seven contacts that were calculated under 0.35 eV measure 0.49 to 0.60. The ordered alloys, InAs, GaSb, AlSb, AlP, BP, BAs, BeTe, CdSe, the polar faces of CdS, compound contacts on any of these but Si and Ge, hole barriers, interface energies and the effect of changing the face are unchecked.", "properties": {"electron barrier": {"bar": "missed, with an error in a change of 0.42 eV, against a bar of 0.40 and 1.50 for predicting no change, once two partly finished cases are counted", "least_change_taken_as_resolved": "0.45 eV"}}, "failed": {"a barrier's change between two contacts on one III–V crystal": "an error in a change of 0.22 eV, against a bar of 0.40 and 0.17 for predicting no change", "a barrier's change between two nitrides or other such compounds on Si or Ge": "an error in a change of 0.36 eV, against a bar of 0.40 and 0.26 for predicting no change"}}, "notes": ["every interface is clean and at 0 K; the search lets the outer 3 to 4 Å of each crystal mix, which for a reactive metal can take up most or all of the contact, as that may be only 11 Å thick", "the search is short and can miss the lowest arrangement, and the barriers have no image lowering or band bending", "the k-mesh is shifted to leave out the zone's centre, so states at a band's very edge aren't sampled; a negative barrier means that the Fermi level lies in the band, and its size is rough", "VASP supplied the band edges' small steps from the k-mesh to the true extrema, and the spin–orbit shift", "the two mixed elements' chemical potentials differ as the energies of formation of CdTe and ZnTe do, or as nearly as the contact allows", "CdZnTe₂ is an ordered crystal, which stands for the alloy with equal parts", "a parent compound's calculated gap is 0.2 to 0.4 eV too narrow, so this crystal's is probably narrower than the real alloy's"], "caution": "Some of these results are doubtful; see the notes after them.", "electron_barrier_eV": 0.42, "hole_barrier_eV": 1.06, "hse06_band_gap_eV": 1.48, "interface_energy_J_per_m2": -2.92, "interface_energy_with_no_reservoir_J_per_m2": -2.61, "values_are": "means over the cells", "cells_without_a_result": 0, "barrier_standard_error_eV": 0.42, "barrier_standard_error_is": "from the difference between a cell's two interfaces", "chemical_potentials_against_the_elements_eV": {"Cd": -0.56, "Zn": -0.56, "Te": -0.56, "Ba": 0.0}, "cells": [{"contact_face": "(110)", "contact_strains_percent": [2.8, 1.8], "area_angstrom2": 114.0, "formula": "Ba29Cd24Te55Zn23", "electron_barrier_eV": 0.42, "hole_barrier_eV": 1.06, "interface_energy_J_per_m2": -2.92, "rough_electron_barriers_at_the_semiconductors_upper_and_lower_faces_from_the_field_in_its_middle_eV": [0.0, 0.84], "depth_of_the_deepest_atom_whose_bonding_differs_from_the_bulks_angstrom": 4.5, "k_mesh": [4, 2, 1], "largest_force_eV_per_angstrom": 0.101, "relaxation_settled": true, "thickest_mixed_layer_angstrom": 4.8, "contact_atoms": 29, "contact_atoms_over_3.6_angstrom_from_the_semiconductors": 6, "structure_from_the_learned_potential": {"lattice_angstrom": [[8.936, 0.0, 0.0], [0.0, 12.753, 0.0], [1.354, 5.004, 43.048]], "species": ["Te", "Te", "Te", "Te", "Te", "Te", "Zn", "Cd", "Ba", "Ba", "Ba", "Ba", "Zn", "Ba", "Te", "Cd", "Cd", "Te", "Te", "Cd", "Te", "Zn", "Te", "Zn", "Te", "Zn", "Te", "Zn", "Te", "Te", "Cd", "Te", "Cd", "Te", "Cd", "Te", "Cd", "Zn", "Te", "Zn", "Te", "Zn", "Te", "Zn", "Te", "Te", "Cd", "Te", "Cd", "Te", "Cd", "Te", "Cd", "Zn", "Te", "Zn", "Te", "Zn", "Te", "Zn", "Te", "Te", "Cd", "Te", "Cd", "Te", "Cd", "Te", "Cd", "Zn", "Te", "Zn", "Te", "Zn", "Te", "Zn", "Te", "Te", "Cd", "Te", "Cd", "Te", "Cd", "Te", "Cd", "Zn", "Zn", "Zn", "Te", "Te", "Te", "Cd", "Te", "Cd", "Cd", "Zn", "Te", "Te", "Zn", "Te", "Ba", "Ba", "Ba", "Ba", "Ba", "Ba", "Cd", "Te", "Te", "Te", "Te", "Te", "Te", "Ba", "Ba", "Ba", "Ba", "Ba", "Ba", "Ba", "Ba", "Ba", "Ba", "Ba", "Ba", "Ba", "Ba", "Ba", "Ba", "Ba", "Ba"], "cartesian_positions_angstrom": [[2.184, 8.632, -15.311], [4.563, 0.183, -15.36], [6.478, 8.677, -15.105], [0.132, 0.084, -15.334], [8.956, 4.585, -14.387], [4.467, 4.636, -14.442], [-0.108, 9.283, -13.938], [5.654, 2.533, -12.646], [2.409, 11.305, -13.008], [2.126, 6.531, -12.475], [6.768, 11.81, -12.767], [6.701, 6.436, -12.362], [0.028, 9.352, -11.557], [1.926, 2.491, -10.906], [0.254, 12.178, -10.485], [6.583, 3.234, -10.032], [2.233, 9.344, -10.176], [8.84, 5.031, -10.085], [4.306, 5.054, -10.155], [6.776, 9.373, -10.17], [4.493, 11.263, -10.134], [0.091, 0.073, -7.796], [6.617, 7.822, -7.797], [-0.066, 6.386, -7.763], [6.697, 1.468, -7.87], [4.476, -0.059, -7.826], [2.193, 7.82, -7.788], [4.4, 6.337, -7.788], [2.332, 1.494, -7.792], [0.0, 11.288, -5.585], [6.702, 9.564, -5.585], [0.0, 4.912, -5.585], [6.702, 3.188, -5.585], [4.468, 11.288, -5.585], [2.234, 9.564, -5.585], [4.468, 4.912, -5.585], [2.234, 3.188, -5.585], [0.0, 0.0, -3.351], [6.702, 7.841, -3.351], [0.0, 6.376, -3.351], [6.702, 1.464, -3.351], [4.468, 0.0, -3.351], [2.234, 7.841, -3.351], [4.468, 6.376, -3.351], [2.234, 1.464, -3.351], [0.0, 11.288, -1.117], [6.702, 9.564, -1.117], [0.0, 4.912, -1.117], [6.702, 3.188, -1.117], [4.468, 11.288, -1.117], [2.234, 9.564, -1.117], [4.468, 4.912, -1.117], [2.234, 3.188, -1.117], [0.0, 0.0, 1.117], [6.702, 7.841, 1.117], [0.0, 6.376, 1.117], [6.702, 1.464, 1.117], [4.468, 0.0, 1.117], [2.234, 7.841, 1.117], [4.468, 6.376, 1.117], [2.234, 1.464, 1.117], [0.0, 11.288, 3.351], [6.702, 9.564, 3.351], [0.0, 4.912, 3.351], [6.702, 3.188, 3.351], [4.468, 11.288, 3.351], [2.234, 9.564, 3.351], [4.468, 4.912, 3.351], [2.234, 3.188, 3.351], [0.0, 0.0, 5.585], [6.702, 7.841, 5.585], [0.0, 6.376, 5.585], [6.702, 1.464, 5.585], [4.468, 0.0, 5.585], [2.234, 7.841, 5.585], [4.468, 6.376, 5.585], [2.234, 1.464, 5.585], [-0.014, 11.374, 7.825], [6.742, 9.638, 7.714], [-0.024, 4.831, 7.8], [6.734, 3.009, 7.946], [4.478, 11.362, 7.873], [2.195, 9.644, 7.706], [4.531, 4.815, 7.773], [2.246, 3.141, 7.804], [4.521, 0.412, 9.789], [0.02, 6.422, 9.892], [4.552, 6.39, 9.869], [2.302, 7.807, 9.911], [6.738, 7.885, 9.973], [2.181, 1.522, 10.346], [8.586, 12.486, 10.502], [6.554, 1.808, 10.578], [2.348, 4.297, 10.89], [2.119, 10.518, 10.954], [6.98, 10.199, 11.296], [0.103, 5.411, 12.385], [4.542, 5.419, 12.396], [0.056, 10.676, 12.438], [4.613, 10.516, 12.48], [2.377, 8.014, 13.566], [2.369, 0.093, 13.671], [6.757, 0.038, 13.738], [6.745, 7.981, 13.748], [6.778, 4.166, 14.661], [2.293, 4.269, 14.819], [0.175, 10.43, 14.937], [0.084, 1.813, 15.819], [4.536, 1.853, 15.823], [4.574, 6.401, 16.333], [8.968, 6.435, 16.318], [2.572, 10.475, 16.414], [6.756, 10.456, 16.479], [6.766, 7.819, 18.563], [2.3, 7.829, 18.478], [0.234, 12.154, 18.285], [8.801, 3.821, 18.737], [4.683, 12.269, 18.341], [4.37, 3.852, 18.752], [8.282, 9.987, 22.262], [3.797, 9.963, 22.246], [2.188, 1.381, 22.04], [1.363, 5.95, 22.447], [6.68, 1.402, 22.058], [5.842, 5.959, 22.5], [1.179, 11.866, 26.072], [5.747, 11.837, 25.962], [3.739, 3.478, 25.615], [3.611, 7.692, 26.872], [8.2, 3.432, 25.73], [8.153, 7.683, 26.848]]}, "structure_relaxed_in_r2scan": {"lattice_angstrom": [[8.936, 0.0, 0.0], [0.0, 12.753, 0.0], [1.387, 4.991, 43.216]], "species": ["Te", "Te", "Te", "Te", "Te", "Te", "Zn", "Cd", "Ba", "Ba", "Ba", "Ba", "Zn", "Ba", "Te", "Cd", "Cd", "Te", "Te", "Cd", "Te", "Zn", "Te", "Zn", "Te", "Zn", "Te", "Zn", "Te", "Te", "Cd", "Te", "Cd", "Te", "Cd", "Te", "Cd", "Zn", "Te", "Zn", "Te", "Zn", "Te", "Zn", "Te", "Te", "Cd", "Te", "Cd", "Te", "Cd", "Te", "Cd", "Zn", "Te", "Zn", "Te", "Zn", "Te", "Zn", "Te", "Te", "Cd", "Te", "Cd", "Te", "Cd", "Te", "Cd", "Zn", "Te", "Zn", "Te", "Zn", "Te", "Zn", "Te", "Te", "Cd", "Te", "Cd", "Te", "Cd", "Te", "Cd", "Zn", "Zn", "Zn", "Te", "Te", "Te", "Cd", "Te", "Cd", "Cd", "Zn", "Te", "Te", "Zn", "Te", "Ba", "Ba", "Ba", "Ba", "Ba", "Ba", "Cd", "Te", "Te", "Te", "Te", "Te", "Te", "Ba", "Ba", "Ba", "Ba", "Ba", "Ba", "Ba", "Ba", "Ba", "Ba", "Ba", "Ba", "Ba", "Ba", "Ba", "Ba", "Ba", "Ba"], "cartesian_positions_angstrom": [[2.233, 8.741, -15.145], [4.708, 0.086, -15.636], [6.618, 8.768, -14.978], [0.181, -0.005, -15.297], [9.08, 4.582, -14.252], [4.626, 4.772, -14.556], [-0.026, 9.732, -13.978], [4.51, 2.197, -12.626], [2.557, 11.512, -12.901], [2.172, 6.51, -12.289], [6.785, 11.986, -12.63], [6.687, 6.343, -12.303], [0.079, 9.482, -11.582], [1.478, 2.468, -10.857], [0.277, 11.988, -10.3], [6.592, 2.85, -10.705], [2.245, 9.405, -10.125], [8.766, 5.136, -10.036], [4.297, 4.885, -10.177], [6.873, 9.374, -10.124], [4.574, 11.182, -10.028], [0.07, 0.168, -7.705], [6.597, 7.815, -7.783], [-0.076, 6.425, -7.762], [6.75, 1.576, -7.938], [4.585, 0.018, -7.799], [2.206, 7.821, -7.789], [4.391, 6.254, -7.895], [2.364, 1.49, -7.785], [0.0, 11.288, -5.585], [6.702, 9.564, -5.585], [0.0, 4.912, -5.585], [6.702, 3.188, -5.585], [4.468, 11.288, -5.585], [2.234, 9.564, -5.585], [4.468, 4.912, -5.585], [2.234, 3.188, -5.585], [0.0, 0.0, -3.351], [6.702, 7.841, -3.351], [0.0, 6.376, -3.351], [6.702, 1.464, -3.351], [4.468, 0.0, -3.351], [2.234, 7.841, -3.351], [4.468, 6.376, -3.351], [2.234, 1.464, -3.351], [0.0, 11.288, -1.117], [6.702, 9.564, -1.117], [0.0, 4.912, -1.117], [6.702, 3.188, -1.117], [4.468, 11.288, -1.117], [2.234, 9.564, -1.117], [4.468, 4.912, -1.117], [2.234, 3.188, -1.117], [0.0, 0.0, 1.117], [6.702, 7.841, 1.117], [0.0, 6.376, 1.117], [6.702, 1.464, 1.117], [4.468, 0.0, 1.117], [2.234, 7.841, 1.117], [4.468, 6.376, 1.117], [2.234, 1.464, 1.117], [0.0, 11.288, 3.351], [6.702, 9.564, 3.351], [0.0, 4.912, 3.351], [6.702, 3.188, 3.351], [4.468, 11.288, 3.351], [2.234, 9.564, 3.351], [4.468, 4.912, 3.351], [2.234, 3.188, 3.351], [0.0, 0.0, 5.585], [6.702, 7.841, 5.585], [0.0, 6.376, 5.585], [6.702, 1.464, 5.585], [4.468, 0.0, 5.585], [2.234, 7.841, 5.585], [4.468, 6.376, 5.585], [2.234, 1.464, 5.585], [-0.014, 11.383, 7.846], [6.741, 9.646, 7.703], [-0.04, 4.79, 7.776], [6.71, 2.971, 7.983], [4.486, 11.338, 7.834], [2.205, 9.657, 7.698], [4.536, 4.792, 7.737], [2.25, 3.106, 7.888], [4.525, 0.011, 10.092], [-0.005, 6.374, 9.896], [4.524, 6.327, 9.88], [2.276, 7.761, 9.845], [6.722, 7.85, 9.905], [2.251, 1.427, 10.346], [8.669, 12.526, 10.61], [6.494, 1.699, 10.55], [2.3, 4.384, 10.74], [1.97, 10.47, 10.855], [7.104, 10.081, 11.264], [0.028, 5.512, 12.437], [4.532, 5.524, 12.444], [0.058, 10.647, 12.508], [4.612, 10.655, 12.137], [2.314, 8.101, 13.46], [2.366, 0.145, 13.6], [6.696, 0.054, 13.728], [6.715, 8.011, 13.794], [6.735, 4.18, 14.687], [2.24, 4.318, 14.803], [0.156, 10.673, 14.987], [0.064, 1.825, 15.824], [4.481, 1.902, 15.82], [4.524, 6.394, 16.393], [8.893, 6.441, 16.364], [2.613, 10.482, 16.32], [6.751, 10.444, 16.51], [6.663, 7.834, 18.666], [2.201, 7.894, 18.463], [0.25, 12.19, 18.316], [8.677, 3.826, 18.754], [4.638, 12.362, 18.284], [4.237, 3.907, 18.853], [8.437, 9.982, 22.511], [3.919, 9.948, 22.435], [2.233, 1.37, 22.209], [1.559, 5.918, 22.481], [6.7, 1.424, 22.138], [6.05, 5.899, 22.718], [1.341, 11.838, 26.459], [5.865, 11.996, 26.198], [3.805, 3.43, 25.79], [3.789, 7.62, 27.395], [8.384, 3.314, 25.842], [8.306, 7.686, 27.183]]}}], "notes_on_the_results": {"notes": ["in cell 1 the two interfaces together are rich in the semiconductor's anions, as the search could choose among a face's endings and add atoms; a real contact with fewer to draw on could have another barrier", "at electron barriers under 0.16 eV the Fermi level is inside r²SCAN's own conduction band, whose electrons may hold the barrier up", "in its cell the two crystals have mixed, so the interface isn't abrupt: the barrier there is that of the mixed layer found, and not of the contact's own crystal and face, and the interface energy includes the heat of that reaction, as far as this thin cell and short search let it go", "the search could add or remove atoms at the chemical potentials given, as if from a reservoir, and the interface energy includes what that gained; had the two crystals been their only source, with pure elements left over or the alloy's proportions shifted, the same cells would give −2.61 J/m², or less if those elements reacted in turn"]}, "run_times": ["structure search with the learned potential PET-MAD (131 atoms): 666 s on 16 vCPUs (AMD EPYC).", "r²SCAN relaxation in our DFT code (131 atoms): 731 s on 16 vCPUs (Intel Xeon).", "r²SCAN single point in our DFT code (131 atoms): 434 s on 60 vCPUs (AMD EPYC)."]}